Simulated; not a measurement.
{"formula": "C2H3KN8O2", "space_group": "P-1", "property": "effective masses", "method": {"name": "r²SCAN+rVV10 without spin–orbit coupling or phonons, as the bare bands' conductivity masses, averaged over each edge's carriers at 300 K", "program": "The DFT code and BoltzTraP2 26.3.1", "known_error": "We have no test on bands as narrow as its holes', whose masses depend strongly on the functional, and whose real carriers often hop as small polarons, while in our tests the electrons' masses of 12 semiconductors were 8% off HSE06's."}, "notes": ["A carrier's mass is the harmonic mean over directions.", "The distance to the next band is the least at one k-point, among the states within 0.1 eV of the edge.", "A density-of-states mass gives the effective density of states at 300 K, and can lie under the conductivity mass where a band isn't parabolic.", "Values are capped at 50 mₑ. A heavier mass is only rough, and the interpolation's noise can make it far too light.", "Coordinates of k are in the reciprocal axes of the conventional cell.", "The remaining notes are on the crystal's structure and ground state.", "The gap in r²SCAN+rVV10 is typically 20 to 30% too narrow, by our tests."], "caution": "The crystal's structure or ground state is in some doubt; see the notes after the results.", "values": {"electron_mass_mₑ": 2.7, "electron_masses_by_direction_mₑ": {"at 8° from c": 1.3, "at 20° from [1−10]": 4.3, "at 14° from [110]": 10}, "electron_density_of_states_mass_mₑ": 3.6, "effective_density_of_conduction_states_at_300_K_per_cm3": 1.7e+20, "conduction_bottom_at": "zone-boundary point k = (0.5, 0, 0.5)", "distance_to_the_next_conduction_band_eV": 0.14, "hole_mass_mₑ": 8.7, "hole_masses_by_direction_mₑ": {"at 4° from a": 4.4, "at 8° from c": 9.9, "at 3° from the normal to the ac plane": "over 50"}, "hole_density_of_states_mass_mₑ": 7.1, "effective_density_of_valence_states_at_300_K_per_cm3": 4.8e+20, "valence_top_at": "zone-boundary point k = (0.5, 0, 0.5)", "distance_to_the_next_valence_band_eV": 0.07}, "structure": {"cell": {"a": 4.584, "b": 6.789, "c": 11.375, "alpha": 83.32, "beta": 86.68, "gamma": 74.77}, "sites": [["K", "2i", 0.0827, 0.2133, 0.1132], ["C", "2i", 0.411, 0.7886, 0.5309], ["C", "2i", 0.4933, 0.2531, 0.6771], ["O", "2i", 0.2426, 0.3794, 0.8863], ["O", "2i", 0.3624, 0.8191, 0.0261], ["N", "2i", 0.2197, 0.3715, 0.6593], ["N", "2i", 0.2294, 0.8797, 0.616], ["N", "2i", 0.3312, 0.3339, 0.4262], ["N", "2i", 0.3304, 0.8239, 0.4141], ["N", "2i", 0.3581, 0.3183, 0.3092], ["N", "2i", 0.364, 0.8109, 0.2178], ["N", "2i", 0.3823, 0.808, 0.7156], ["N", "2i", 0.4981, 0.2544, 0.8805], ["H", "2i", 0.0889, 0.4284, 0.7281], ["H", "2i", 0.1218, 0.9282, 0.3951], ["H", "2i", 0.1439, 0.4061, 0.5751]], "relaxed_in": "r²SCAN+rVV10", "starting_structure": "a measured one from the Crystallography Open Database"}, "ground_state": {"method": "r²SCAN+rVV10", "program": "dft", "energy_above_hull_meV_per_atom": 365, "magnetic_order": "none"}, "notes_on_the_results": {"notes": ["Holes, whose edge lies at the zone-boundary point k = (0.5, 0, 0.5): 4.40 mₑ at 4° from a, 9.90 at 8° from c and 55 at 3° from the normal to the ac plane, with a harmonic mean of 8.66. Their density-of-states mass, with all bands and valleys, is 7.13 mₑ. At the edge's own wavevector, the next band lies 0.15 eV lower. Among the states within 0.1 eV of the edge, that vertical distance falls to about 0.07 eV.", "The remaining notes are on the crystal's structure and ground state.", "Its volume ends 5% smaller than in the measured structure from which it began."]}, "run_times": {"this_property": ["r²SCAN+rVV10 single point with band energies, 5 runs (32 atoms, 30 k-points): from 16 s (bands at 82 k-points) to 27 s (bands at 320 k-points) on 16 vCPUs (AMD EPYC), summing to 1.7 min.", "BoltzTraP2, band interpolation and Boltzmann transport (32 atoms, 4 bands, 608 irreducible k-points): 6 s on 4 vCPUs (Intel Xeon).", "Together these used 27 vCPU-minutes."]}}